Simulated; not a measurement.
{"material": "amorphous SiO₂/largely crystalline HfO₂ with an oxide layer of 75% Rb and 25% Mg", "family": "dipole layers between amorphous silica and largely crystalline hafnia", "design": {"dopant": "Rb", "codopant": "Mg", "share": 25}, "added_cations_1e14_per_cm2": {"Mg": 1.81, "Rb": 5.44}, "method": "Learned potentials made this structure. NEP89 quenched the two films, and PET-MAD relaxed them, and then, with every mass set to 25 u, melted the middle of the stack at 5000 K, held it at 3200 K for 4.5 ps, cooled it to 1400 K in 9 ps and then to 100 K, and relaxed it. r²SCAN at 500 eV (PAW, Γ point, dipole correction) then relaxed it for up to 12 steps, towards 0.12 eV/Å. Atoms tagged 0 stayed where the potentials put them, and those tagged 2 moved as one body. The undoped stacks' and crystalline oxides' values were calculated beforehand in the DFT code, with the same PAW files. A threshold shift is the vacuum step of a blank, which is the same stack with a layer of HfO₂, less this stack's.", "check_against_measurements": "This method missed its check: for six elements, differences between mean shifts were 0.32 V off, where 0.25 was allowed and predicting no change gives 0.44. That supports a large change's direction, and not its size. The other quantities are unchecked. No measured shift was compared for Rb.", "limits": "There is no silicon channel, gate metal or fixed charge, and the layer was put at the interface by hand. The potentials have no explicit long-range electrostatics. PET-MAD's energies favour large dipoles more than r²SCAN's do, so it probably exaggerates differences between layers. The slab's free faces can set its gap. The melt's height is fixed by an assumed volume for each oxide, which the added thickness mostly repeats.", "note": "This is one small glass. Its step scatters from glass to glass by 0.6 to 1.2 V, depending on the layer, so only the mean of many is a prediction. A state's shares are as the DFT code divides it among the atoms, and another division would give other shares.", "zero_of_the_shifts": "The blank only adds HfO₂ to HfO₂, which should shift nothing, yet its vacuum step lies 0.26 ± 0.05 V from that of the stack with no layer, for an unknown cause. So the zero of these shifts is unsure by about that much, and those from the blank were mostly more negative than the measured ones.", "threshold_shift_of_all_cells_V": {"mean": -1.719, "standard_error": 0.12, "cells": 122, "mean_from_the_stack_with_no_layer": -1.463}, "r2SCAN": {"vacuum_step_hafnia_less_silica_eV": -2.124, "slab_gap_eV": 1.833, "highest_filled_state_shares": {"O": 0.93, "Si": 0.05, "Hf": 0.0, "Rb": 0.02, "Mg": 0.0}, "lowest_empty_state_shares": {"O": 0.41, "Si": 0.0, "Hf": 0.59, "Rb": 0.0, "Mg": 0.0}, "threshold_shift_V": 0.755, "largest_force_left_eV_per_angstrom": 0.351, "dopants": {"Mg": {"effective_coordination_number": 3.53, "oxygen_bond_angstrom": 1.956, "share_of_its_oxygens_on_Si": 0.5, "share_of_its_oxygens_on_Hf": 0.62}, "Rb": {"effective_coordination_number": 5.13, "oxygen_bond_angstrom": 2.94, "share_of_its_oxygens_on_Si": 0.86, "share_of_its_oxygens_on_Hf": 0.18}}, "Si_O_Si_bridges": 44, "oxygens_on_one_Si": 8, "O_O_bonds": 0}, "structure_from_the_learned_potentials": {"cell_angstrom": [10.5, 10.5, 29.0], "elements": "O O Si O O O O Si Si O O Si O O O Si O O Si Si Si O O Si O O O Si O O Si Si O O O O O Si Si O O O Si Si O O Si O O Si O O O O O O O O O Si O Si Si O O O O Si Si O O Si Hf O O O Hf Hf O O O Hf O Hf O Hf Hf O O Hf Hf O O O O Hf O O O O Hf Hf O Hf Hf O O O O O O O O O Hf Hf Hf Hf O O O O O Hf O O Hf O O O O Hf O O O Hf Hf O O O Hf O O O Rb O Mg Rb Rb Mg Rb O O Rb Rb O O", "tags": "1000101110101100011011011111001100111011010100010001010111100101000010001122121211112122222221222112121221121122111212221221111111121222112212211111111111111", "positions_angstrom": [[9.456, 1.471, 11.049], [0.514, 7.755, 7.971], [7.578, 5.099, 6.009], [5.448, 2.96, 7.363], [0.127, 9.739, 10.507], [6.96, 9.418, 5.792], [10.017, 7.668, 12.021], [8.041, 1.613, 11.834], [2.607, 0.592, 9.325], [1.35, 4.02, 5.425], [1.73, 9.232, 12.587], [0.034, 3.964, 6.409], [1.227, 1.458, 9.568], [0.646, 1.056, 14.189], [3.249, 5.728, 5.655], [6.077, 6.374, 8.263], [7.47, 6.648, 5.435], [10.1, 6.104, 9.922], [10.318, 0.737, 9.932], [3.808, 7.034, 6.419], [5.655, 3.127, 11.104], [7.202, 2.642, 10.923], [5.039, 7.69, 5.59], [9.557, 0.661, 14.002], [1.561, 6.166, 11.715], [6.965, 0.371, 12.055], [4.947, 2.011, 12.102], [5.551, 6.034, 11.368], [6.71, 7.757, 7.696], [0.316, 5.029, 7.601], [5.499, 0.606, 12.852], [1.642, 0.74, 15.529], [4.504, 6.445, 7.793], [2.979, 3.756, 7.496], [8.683, 1.906, 13.324], [2.992, 0.259, 10.842], [9.81, 5.026, 12.494], [4.164, 3.02, 8.32], [10.405, 6.123, 11.566], [9.618, 9.933, 12.927], [4.05, 3.232, 5.172], [2.101, 6.21, 9.194], [5.555, 2.891, 5.757], [0.182, 9.128, 12.029], [9.461, 0.794, 8.603], [3.743, 1.508, 8.729], [9.966, 0.881, 7.074], [4.454, 9.817, 12.603], [0.534, 10.145, 6.761], [2.902, 4.169, 5.905], [2.411, 9.718, 8.5], [6.225, 6.31, 9.867], [6.595, 4.036, 5.245], [5.902, 4.511, 11.909], [0.008, 2.388, 6.797], [5.761, 0.724, 14.391], [5.893, 7.105, 12.447], [3.973, 5.729, 11.038], [3.203, 8.136, 10.799], [0.559, 6.25, 8.612], [9.084, 4.483, 5.844], [3.132, 9.446, 11.733], [1.488, 8.949, 7.415], [4.768, 3.494, 9.786], [8.576, 0.774, 6.264], [6.12, 1.372, 5.582], [6.996, 5.216, 7.545], [7.029, 0.372, 6.518], [2.705, 6.588, 10.647], [2.605, 8.134, 6.529], [6.599, 0.377, 8.142], [6.583, 7.89, 6.072], [1.586, 2.231, 18.427], [2.961, 9.13, 20.07], [6.49, 5.639, 23.82], [1.571, 0.391, 22.014], [4.225, 3.858, 19.724], [2.682, 9.138, 22.295], [5.892, 2.623, 16.777], [9.348, 3.89, 21.815], [5.413, 5.414, 19.251], [1.628, 5.664, 18.608], [8.317, 0.357, 18.114], [9.464, 3.952, 19.668], [4.047, 2.141, 23.784], [1.661, 9.134, 18.432], [0.095, 0.388, 23.401], [4.101, 0.392, 21.82], [9.296, 2.141, 23.775], [2.685, 2.141, 22.304], [7.932, 5.638, 22.292], [9.294, 5.644, 23.771], [6.491, 9.134, 23.82], [2.944, 2.113, 20.154], [1.238, 2.139, 23.828], [5.346, 0.386, 23.405], [4.098, 3.888, 21.82], [0.258, 5.665, 20.055], [0.521, 7.337, 18.106], [6.817, 3.887, 22.013], [4.377, 7.357, 19.577], [5.345, 7.386, 23.398], [2.966, 0.435, 18.158], [5.346, 3.887, 23.405], [7.933, 2.138, 22.297], [0.384, 4.077, 18.105], [8.218, 5.708, 20.061], [1.568, 3.889, 22.014], [5.449, 2.217, 19.61], [8.015, 3.858, 18.197], [9.345, 7.388, 21.808], [6.818, 0.388, 22.01], [2.922, 3.921, 18.202], [7.155, 5.694, 16.163], [6.953, 2.058, 18.259], [0.093, 3.889, 23.403], [6.924, 9.158, 18.584], [2.682, 5.641, 22.298], [1.237, 5.642, 23.822], [9.349, 0.393, 21.813], [5.766, 7.579, 18.027], [4.096, 7.386, 21.814], [6.49, 2.135, 23.824], [4.296, 0.384, 19.632], [8.19, 2.097, 20.151], [0.183, 2.26, 19.899], [9.572, 0.446, 19.811], [5.469, 9.148, 19.983], [0.238, 9.085, 19.947], [2.995, 5.667, 20.169], [0.473, 0.37, 18.386], [0.093, 7.388, 23.395], [8.198, 9.199, 20.182], [1.564, 7.389, 22.003], [4.048, 9.137, 23.77], [7.932, 9.138, 22.29], [7.096, 5.88, 18.02], [5.705, 0.196, 17.926], [6.816, 7.388, 22.003], [1.239, 9.136, 23.82], [9.616, 7.391, 19.697], [9.297, 9.14, 23.765], [4.046, 5.642, 23.775], [1.203, 9.783, 16.218], [7.916, 7.647, 14.138], [8.3, 7.598, 18.131], [4.912, 1.092, 16.081], [1.504, 3.112, 12.201], [7.441, 9.067, 9.943], [9.883, 0.103, 16.82], [9.362, 4.021, 15.386], [2.998, 7.372, 18.123], [1.047, 1.936, 16.483], [5.466, 4.203, 14.665], [3.906, 8.429, 15.12], [3.184, 0.841, 15.217], [8.831, 0.186, 15.309]]}, "structure_after_r2SCAN": {"cell_angstrom": [10.5, 10.5, 29.0], "elements": "O O Si O O O O Si Si O O Si O O O Si O O Si Si Si O O Si O O O Si O O Si Si O O O O O Si Si O O O Si Si O O Si O O Si O O O O O O O O O Si O Si Si O O O O Si Si O O Si Hf O O O Hf Hf O O O Hf O Hf O Hf Hf O O Hf Hf O O O O Hf O O O O Hf Hf O Hf Hf O O O O O O O O O Hf Hf Hf Hf O O O O O Hf O O Hf O O O O Hf O O O Hf Hf O O O Hf O O O Rb O Mg Rb Rb Mg Rb O O Rb Rb O O", "tags": "1000101110101100011011011111001100111011010100010001010111100101000010001122121211112122222221222112121221121122111212221221111111121222112212211111111111111", "positions_angstrom": [[9.33, 1.501, 10.992], [0.514, 7.755, 7.971], [7.578, 5.099, 6.009], [5.448, 2.96, 7.363], [0.125, 9.826, 10.599], [6.96, 9.418, 5.792], [9.95, 7.854, 12.148], [7.914, 1.726, 11.746], [2.591, 0.604, 9.321], [1.35, 4.02, 5.425], [1.74, 9.327, 12.664], [0.034, 3.964, 6.409], [1.21, 1.482, 9.574], [0.393, 1.866, 14.261], [3.249, 5.728, 5.655], [6.077, 6.374, 8.263], [7.47, 6.648, 5.435], [10.081, 6.27, 9.921], [10.29, 0.778, 9.942], [3.808, 7.034, 6.419], [5.544, 3.194, 11.088], [7.045, 2.654, 10.768], [5.039, 7.69, 5.59], [9.476, 1.109, 13.988], [1.487, 6.349, 11.75], [6.878, 0.482, 12.158], [4.825, 2.086, 12.071], [5.545, 6.063, 11.379], [6.71, 7.757, 7.696], [0.316, 5.029, 7.601], [5.381, 0.755, 12.888], [1.352, 1.958, 15.646], [4.504, 6.445, 7.793], [2.979, 3.756, 7.496], [8.52, 2.2, 13.178], [2.977, 0.29, 10.844], [9.713, 5.152, 12.373], [4.164, 3.02, 8.32], [10.33, 6.329, 11.568], [9.788, 10.275, 13.076], [4.05, 3.232, 5.172], [2.09, 6.202, 9.241], [5.555, 2.891, 5.757], [0.172, 9.294, 12.147], [9.461, 0.794, 8.603], [3.743, 1.508, 8.729], [9.966, 0.881, 7.074], [4.42, 9.9, 12.659], [0.534, 10.145, 6.761], [2.902, 4.169, 5.905], [2.411, 9.718, 8.5], [6.18, 6.296, 9.869], [6.595, 4.036, 5.245], [5.859, 4.536, 11.942], [0.008, 2.388, 6.797], [5.481, 0.939, 14.455], [5.943, 7.114, 12.456], [3.926, 5.807, 11.162], [3.189, 8.2, 10.824], [0.559, 6.25, 8.612], [9.084, 4.483, 5.844], [3.116, 9.503, 11.767], [1.488, 8.949, 7.415], [4.658, 3.583, 9.785], [8.576, 0.774, 6.264], [6.12, 1.372, 5.582], [6.996, 5.216, 7.545], [7.029, 0.372, 6.518], [2.67, 6.657, 10.686], [2.605, 8.134, 6.529], [6.599, 0.377, 8.142], [6.583, 7.89, 6.072], [0.951, 3.749, 18.363], [2.337, 10.656, 20.113], [5.831, 7.197, 23.806], [0.912, 1.949, 22.0], [3.53, 5.43, 19.708], [2.023, 10.696, 22.282], [5.799, 3.718, 16.258], [8.689, 5.447, 21.801], [4.732, 6.991, 19.305], [0.924, 7.186, 18.6], [7.678, 1.838, 18.021], [8.778, 5.467, 19.631], [3.389, 3.699, 23.77], [1.038, 10.652, 18.505], [-0.564, 1.945, 23.387], [3.442, 1.949, 21.806], [8.637, 3.698, 23.761], [2.026, 3.698, 22.291], [7.273, 7.196, 22.278], [8.636, 7.201, 23.757], [5.832, 10.692, 23.806], [2.3, 3.694, 20.139], [0.58, 3.697, 23.814], [4.687, 1.943, 23.391], [3.439, 5.446, 21.807], [-0.441, 7.177, 20.033], [-0.173, 8.878, 18.134], [6.158, 5.444, 21.999], [3.694, 8.927, 19.615], [4.686, 8.943, 23.384], [2.29, 1.947, 18.262], [4.687, 5.444, 23.392], [7.275, 3.695, 22.284], [-0.286, 5.559, 18.085], [7.544, 7.248, 20.069], [0.909, 5.446, 22.0], [4.752, 3.85, 19.292], [7.284, 5.412, 18.174], [8.686, 8.945, 21.795], [6.159, 1.945, 21.996], [2.262, 5.489, 18.165], [6.016, 7.173, 16.209], [6.364, 3.554, 18.066], [-0.566, 5.446, 23.389], [6.251, 10.684, 18.59], [2.023, 7.198, 22.284], [0.578, 7.199, 23.808], [8.69, 1.95, 21.799], [5.05, 9.147, 18.063], [3.437, 8.944, 21.8], [5.832, 3.693, 23.81], [3.679, 1.972, 19.614], [7.508, 3.614, 20.086], [-0.477, 3.782, 19.873], [8.915, 2.005, 19.772], [4.824, 10.729, 20.005], [-0.449, 10.654, 19.941], [2.294, 7.21, 20.166], [-0.222, 1.925, 18.297], [-0.566, 8.946, 23.381], [7.533, 10.738, 20.164], [0.906, 8.947, 21.989], [3.389, 10.694, 23.756], [7.273, 10.695, 22.276], [6.34, 7.407, 18.026], [5.056, 1.704, 17.895], [6.157, 8.946, 21.989], [0.581, 10.693, 23.806], [8.922, 8.926, 19.682], [8.638, 10.697, 23.752], [3.387, 7.199, 23.762], [0.84, 11.09, 16.441], [7.324, 8.736, 14.232], [7.6, 9.104, 18.1], [4.737, 2.134, 15.811], [1.454, 3.347, 12.08], [7.342, 9.169, 9.915], [9.257, 1.197, 16.842], [8.18, 4.746, 14.497], [2.313, 8.896, 18.166], [0.822, 3.327, 16.37], [4.562, 5.615, 14.579], [3.441, 9.481, 15.54], [2.894, 1.965, 15.259], [8.623, 0.631, 15.225]]}, "run_times": ["melt and quench of 2 cells with the learned potential PET-MAD, 64 runs (157 atoms): 2,213 to 6,063 s each on 4 vCPUs (AMD EPYC, Intel Xeon).", "r²SCAN relaxation, 122 runs (157 atoms): 121 to 1,077 s each on 16 vCPUs (AMD EPYC, Intel Xeon).", "HSE06 single point, 4 runs (157 atoms): 434 to 821 s each on 16 vCPUs (AMD EPYC, Intel Xeon)."]}